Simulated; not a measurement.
{"formula": "RbIn5I6", "space_group": "C2/m", "property": "orbital make-up of the electronic states", "method": {"name": "r²SCAN+rVV10, with Löwdin's projections of the states", "program": "our DFT code", "known_error": "In our tests on 61 crystals, our DFT code and VASP agreed within 0.05 eV on a centre and 1 point on a share nine times in ten, but another choice of orbitals often changes a share by 10 to 60% of itself, and typically moves a centre by 0.1 eV, or by 0.3 for an early metal's d and 0.7 for a metal's p."}, "notes": ["Our DFT code projects the states on free atoms' orbitals, made orthogonal by Löwdin's method, and our own script averages over energy, so counts and shares are approximate.", "A shell's centre is the mean energy of the middle 80% of its filled states, over all its element's atoms, and its marks are the means around their 10% and 90% points. Its count includes its share of the bonds, so a formally empty shell has one too.", "Energies are from the valence-band top, and states are counted down to −17 eV. A shell may have gaps between its marks, so its centre is a mean and needn't be a level. Weight in a distant band can pull a mark far out, and the centre too.", "The shares of the highest filled and the lowest empty state are means over any states that are degenerate with them. Those within 0.3 eV can differ, since a flatter band nearby can outweigh that state.", "The rest of the states lies in shells that aren't named, such as most elements' outer s, or in no orbital, as between the atoms. Most metals' empty p shells aren't projected on, so their neighbours' counts and shares take in part of that weight.", "These states are calculated without spin–orbit coupling, which would split I 5p, In 5p and Rb 4p.", "The remaining notes are on the crystal's structure and ground state.", "The gap of a halide in r²SCAN+rVV10 is typically 25 to 35% too narrow, by our tests."], "structure": {"cell": {"a": 8.553, "b": 14.673, "c": 8.529, "beta": 109.16}, "sites": [["Rb", "2a", 0, 0, 0], ["In", "2d", 0, 0.5, 0.5], ["In", "4g", 0, 0.3315, 0], ["In", "4h", 0, 0.1619, 0.5], ["I", "4i", 0.2641, 0, 0.7547], ["I", "8j", 0.2412, 0.3286, 0.7413]], "relaxed_in": "r²SCAN+rVV10", "starting_structure": "a calculated one from the Alexandria database"}, "values": {"filled_shells": {"Rb 4p": {"electrons_per_atom": 6.0, "centre_eV": -11.13, "lower_mark_eV": -11.2, "upper_mark_eV": -11.1}, "In 5s": {"electrons_per_atom": 1.9, "centre_eV": -3.23, "lower_mark_eV": -5.0, "upper_mark_eV": -0.6}, "In 5p": {"electrons_per_atom": 1.0, "centre_eV": null, "lower_mark_eV": null, "upper_mark_eV": -1.6}, "I 5p": {"electrons_per_atom": 5.3, "centre_eV": -2.56, "lower_mark_eV": -4.3, "upper_mark_eV": -1.1}}, "shares_within_0.3_eV_of_the_valence_band_top_percent": {"I 5p": 50, "In 5s": 44, "In 5p": 4, "the rest": 2}, "shares_within_0.3_eV_of_the_conduction_band_bottom_percent": {"In 5p": 80, "I 5p": 3, "In 5s": 1, "the rest": 16}, "shares_of_the_highest_filled_state_percent": {"I 5p": 51, "In 5s": 45, "In 5p": 1, "the rest": 3}, "shares_of_the_lowest_empty_state_percent": {"In 5p": 84, "the rest": 16}}, "ground_state": {"method": "r²SCAN+rVV10", "program": "our DFT code", "energy_above_hull_meV_per_atom": 59, "magnetic_order": "none"}, "notes_on_the_results": {"notes": ["Part of In 5p lies far down, among the s bands, which pull its lower mark down to −12.7 eV, and can pull its centre too, which comes out at −4.01 eV, so neither is given as a value.", "The highest energy at which Rb 4p holds most of the states is −11.11 eV, and the next band begins 5.85 eV above that."]}, "run_times": {"this_property": ["Our DFT code, r²SCAN+rVV10 single point with density of states (12 atoms, 48 k-points, 448-point k-mesh for the density of states): 38 s on 16 vCPUs (AMD EPYC)."]}}